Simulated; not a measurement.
{"material": "BaPd2", "space_group": "Fd-3m (227)", "method": "Plane-wave PAW DFT in our DFT code, on a perfect, fully ordered crystal, which may really be disordered, or stable only at another pressure or temperature. The main method, r²SCAN, relaxed it at 0 K within its space group, and searched its primitive cell for a lower electronic or magnetic state. Its Fermi surface is in r²SCAN, PBEsol, LAK (the meta-GGA of Lebeda, Aschebrock and Kümmel), HSE06 and r²SCAN with spin–orbit coupling, all from that structure and any moments, with no further search. Spin–orbit coupling is left out unless it's named. The interpolated bands were cut into sheets at a row of energies, for a thermal mean at 295 K, and Chambers's formula was summed over the electrons' semiclassical orbits on them, without magnetic breakdown. Except in any section on phonons, the scattering isn't calculated. Every state is assumed to have either the same mean free path λ or the same relaxation time, whose size then cancels from the weak-field Hall coefficient.", "definitions": "The Hall tensor R is that of E = (R B) × J, and is negative for electrons. Its mean is a third of its trace. The Hall density is 1/|eR|, from that mean, and counts the carriers only for a single round pocket. ρλ is the resistivity times an equal path, and its mean is that of the mean conductivity. The Hall mobility is the size of the mean R over the mean resistivity, so in an anisotropic metal it mixes directions. It's left out where the anisotropy is extreme, or puts it above the mobility for every choice of axes. The ballistic conductance is per area of the named plane. x lies along a, y in the plane of a and b, and z at right angles to both.", "tests": "Our tests, as shares of a Hall tensor's largest component (or of 0.5e-10 m³/C, if that is more), for assumed scattering: in the main method, finer meshes and sheets moved about 4,000 metals' tensors at 0 K by a median 0.3%, about one in 100 by over 10%, and the worst by 56%. Our own sum over the triangles stands in for the orbits where the usual sheets failed, where ρλ differs over tenfold between directions, or where the tensors at 0 and 295 K lie very far apart. In PBEsol, VASP with BoltzTraP2 repeated 131 cells of up to 8 atoms within a median 2.5% for equal paths and 5% for equal times, though a tenth were over about 20% off, and the worst 73%. The finer settings moved the mean transverse magnetoresistance at 100 T nm by a median 0.3% of itself and up to 20%, where it's over 0.001%. HSE06's k-mesh is twice as coarse as the others', and neither it nor the phonons' meshes were tested.", "lab_check": "Our Hall coefficients missed their lab check, which was fixed beforehand for equal paths. In 15 nonmagnetic compounds at room temperature, two of them silicides and none an aluminide, the main method's differed from the measured ones by a median 59%, with one sign wrong, and 5 of 14 elements' signs were wrong too. For equal times the compounds' differed by 57%, with no sign wrong. With the phonons' own scattering they differed by 39%, with no sign wrong, in the 14 that gave a value. Most of the measurements are of films or were read off figures, and three doubtful ones were left out. Other studies of three of our worst misses, which we looked for only afterwards, differ from those used by up to tenfold and lie nearer to ours, so these figures may overstate our errors up to twofold.", "series": ["The Ba–Pd system: Hall coefficients", "Crystals in Fd-3m with 4 Pd and 2 X in the primitive cell: Hall coefficients", "Crystals in Fd-3m with 2 Ba and 4 X in the primitive cell: Hall coefficients"], "doubts": ["Some of these results are doubtful; see the notes after them."], "with_the_phonons'_scattering": "Its phonons weren't calculated, so its stability is unchecked too.", "Hall_coefficient_at_295_K_for_assumed_scattering_1e-10_m3_C": {"r²SCAN": {"equal_mean_free_paths": -35.2, "equal_relaxation_times": 15.7}, "PBEsol": {"equal_mean_free_paths": -35.6, "equal_relaxation_times": 8.2}, "LAK": {"equal_mean_free_paths": -28.4, "equal_relaxation_times": 18.8}, "HSE06": {"equal_mean_free_paths": -36.9, "equal_relaxation_times": 13.8}, "r²SCAN with spin–orbit coupling": {"equal_mean_free_paths": -35.6, "equal_relaxation_times": 16.0}}, "its_mean_for_equal_paths": {"sign": "All 5 methods with a value have it negative, though they share that assumption.", "range_across_methods_1e-10_m3_C": 8.5, "as_percent_of_their_mean_size": 25.0, "equal_times_give_the_opposite_sign_in": ["r²SCAN", "PBEsol", "LAK", "HSE06", "r²SCAN with spin–orbit coupling"]}, "by_band_in_r²SCAN_for_equal_paths": {"about": "The bands near the Fermi level, upwards in energy, but for those with next to no part. Two that a screw axis sticks together on a face of the zone count as one.", "bands": [{"percent_of_the_conductivity": 43.1, "part_of_the_mean_Hall_coefficient_1e-10_m3_C": 14.1}, {"percent_of_the_conductivity": 56.9, "part_of_the_mean_Hall_coefficient_1e-10_m3_C": -49.3}]}, "magnetoresistance": {"about": "The rise of the resistivity in a field, in % and to no finer than 0.001, for equal paths. It depends only on the field times the path. A mean is over fields and currents along x, y and z. These values have no lab check.", "transverse_mean": {"r²SCAN": {"100 T nm": 2.4, "1000 T nm": 120.0}, "PBEsol": {"100 T nm": 2.1, "1000 T nm": 110.0}, "LAK": {"100 T nm": 2.7, "1000 T nm": 130.0}, "HSE06": {"100 T nm": 2.2, "1000 T nm": 110.0}, "r²SCAN with spin–orbit coupling": {"100 T nm": 2.4, "1000 T nm": 120.0}}, "longitudinal_mean": {"r²SCAN": {"100 T nm": 0.41, "1000 T nm": 6.4}, "PBEsol": {"100 T nm": 0.36, "1000 T nm": 5.7}, "LAK": {"100 T nm": 0.49, "1000 T nm": 8.1}, "HSE06": {"100 T nm": 0.35, "1000 T nm": 5.5}, "r²SCAN with spin–orbit coupling": {"100 T nm": 0.42, "1000 T nm": 6.4}}}, "Fermi_surface": {"r²SCAN": {"rho_lambda_1e-16_ohm_m2": 57.3, "mean_speed_1e5_m_s": 4.6, "ballistic_conductance_1e15_S_m2": {"(001)": 0.128, "(110)": 0.13, "(111)": 0.135}}, "PBEsol": {"rho_lambda_1e-16_ohm_m2": 50.8, "mean_speed_1e5_m_s": 4.44, "ballistic_conductance_1e15_S_m2": {"(001)": 0.143, "(110)": 0.147, "(111)": 0.153}}, "LAK": {"rho_lambda_1e-16_ohm_m2": 58.8, "mean_speed_1e5_m_s": 4.66, "ballistic_conductance_1e15_S_m2": {"(001)": 0.125, "(110)": 0.127, "(111)": 0.131}}, "HSE06": {"rho_lambda_1e-16_ohm_m2": 54.5, "mean_speed_1e5_m_s": 4.86, "ballistic_conductance_1e15_S_m2": {"(001)": 0.134, "(110)": 0.136, "(111)": 0.142}}, "r²SCAN with spin–orbit coupling": {"rho_lambda_1e-16_ohm_m2": 58.1, "mean_speed_1e5_m_s": 4.56, "ballistic_conductance_1e15_S_m2": {"(001)": 0.126, "(110)": 0.128, "(111)": 0.133}}}, "at_0_K": {"Hall_coefficient_1e-10_m3_C": {"r²SCAN": {"equal_mean_free_paths": -36.9, "equal_relaxation_times": 15.1}, "PBEsol": {"equal_mean_free_paths": -36.0, "equal_relaxation_times": 6.67}, "LAK": {"equal_mean_free_paths": -32.2, "equal_relaxation_times": 19.3}, "HSE06": {"equal_mean_free_paths": -37.5, "equal_relaxation_times": 12.7}, "r²SCAN with spin–orbit coupling": {"equal_mean_free_paths": -37.4, "equal_relaxation_times": 15.4}}, "largest_change_of_a_component_with_finer_meshes_and_sheets_in_r²SCAN": {"equal_mean_free_paths": {"1e-10_m3_C": 0.068, "percent_of_the_largest_component": 0.2}, "equal_relaxation_times": {"1e-10_m3_C": 0.018, "percent_of_the_largest_component": 0.1}}}, "copper_calculated_likewise": {"Hall_coefficient_at_295_K_1e-10_m3_C": {"with_the_phonons'_scattering": {"r²SCAN": -0.399, "PBEsol": -0.389, "RPBE": -0.477}, "equal_mean_free_paths": {"r²SCAN": -0.357, "PBEsol": -0.358, "LAK": -0.35, "HSE06": -0.375}, "equal_relaxation_times": {"r²SCAN": -0.452, "PBEsol": -0.453, "LAK": -0.444, "HSE06": -0.472}}, "transverse_magnetoresistance_at_100_T_nm_percent": {"r²SCAN": 0.027, "PBEsol": 0.027, "LAK": 0.027, "HSE06": 0.028}}, "structure_in_r²SCAN": {"conventional_cell": {"lengths_A": [8.013, 8.013, 8.013], "angles_deg": [90.0, 90.0, 90.0]}, "primitive_vectors_A": [[0.0, 4.0065, 4.0065], [4.0065, 0.0, 4.0065], [4.0065, 4.0065, 0.0]], "fractional_sites": [["Ba", 0.75, 0.75, 0.75], ["Ba", 0.5, 0.5, 0.5], ["Pd", 0.125, 0.125, 0.125], ["Pd", 0.125, 0.125, 0.625], ["Pd", 0.125, 0.625, 0.125], ["Pd", 0.625, 0.125, 0.125]]}, "notes_on_the_results": {"doubts": ["The mean Hall coefficient's sign depends on the scattering: r²SCAN's for equal paths is the opposite of that for equal times, and so may be wrong."]}, "run_times": ["r²SCAN relaxation of the crystal, with a search for lower electronic states, in our DFT code (6 atoms): 63 s on 32 vCPUs (Intel Xeon).", "r²SCAN Fermi sheets at 295 K, with their orbits in a magnetic field, in our DFT code (6 atoms): 56 s on 16 vCPUs (AMD EPYC 9755).", "r²SCAN Fermi sheets at 0 K, with their orbits in a magnetic field, in our DFT code, 2 runs (6 atoms): 11 to 45 s each on 16 vCPUs (Intel Xeon).", "PBEsol Fermi sheets at 295 K, with their orbits in a magnetic field, in our DFT code (6 atoms): 50 s on 16 vCPUs (AMD EPYC 9755).", "PBEsol Fermi sheets at 0 K, with their orbits in a magnetic field, in our DFT code (6 atoms): 20 s on 16 vCPUs (Intel Xeon).", "LAK Fermi sheets at 295 K, with their orbits in a magnetic field, in our DFT code (6 atoms): 35 s on 16 vCPUs (Intel Xeon).", "LAK Fermi sheets at 0 K, with their orbits in a magnetic field, in our DFT code (6 atoms): 16 s on 16 vCPUs (Intel Xeon).", "HSE06 Fermi sheets at 295 K, with their orbits in a magnetic field, in our DFT code (6 atoms): 98 s on 16 vCPUs (Intel Xeon).", "HSE06 Fermi sheets at 0 K, with their orbits in a magnetic field, in our DFT code (6 atoms): 69 s on 16 vCPUs (AMD EPYC 9755).", "r²SCAN with spin–orbit coupling Fermi sheets at 295 K, with their orbits in a magnetic field, in our DFT code (6 atoms): 60 s on 16 vCPUs (Intel Xeon).", "r²SCAN with spin–orbit coupling Fermi sheets at 0 K, with their orbits in a magnetic field, in our DFT code (6 atoms): 32 s on 16 vCPUs (AMD EPYC)."]}